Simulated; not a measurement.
{"material": "amorphous Co₄₉Fe₄₀Hf₁₁", "nominal_atomic_percent": {"Co": 49.0, "Fe": 40.0, "Hf": 11.0}, "how_its_cells_were_made": "The learned potential PET-OMat-S 1.0 cooled 4 melts of about 100 atoms (starting temperature 1700 to 2100 K) at 13 to 49 K/ps, with its pressure corrected to DFT's, to 45% of their starting temperature, and then to 300 K in a few ps. VASP, in r²SCAN at one k-point, with collinear spin from a ferromagnetic start, then relaxed each glass's atoms and volume at 0 K. So fast a quench leaves more disorder than a real glass has, and the composition may really crystallise or unmix.", "cell": "Number 4 of 4. One cell's values scatter about the glass's.", "atoms_in_the_cell": {"Co": 50, "Fe": 41, "Hf": 11}, "structure": {"method": "A learned potential's quench, relaxed in r²SCAN by VASP.", "cubic_cell_side_angstrom": 10.829, "positions_angstrom": {"Co": [[2.38, 1.04, 5.4], [5.73, 1.88, 8.26], [9.98, 4.32, 2.68], [3.97, 10.09, 0.15], [1.48, 10.54, 1.32], [3.61, 5.5, 4.95], [9.22, 1.99, 3.05], [3.07, 4.6, 7.27], [8.44, 6.9, 5.6], [6.97, 7.42, 1.76], [2.58, 3.3, 0.95], [9.7, 6.5, 9.21], [2.34, 7.02, 7.0], [10.31, 9.28, 5.19], [6.41, 10.27, 7.67], [2.99, 3.25, 5.21], [0.66, 9.08, 7.36], [9.22, 0.67, 4.84], [7.42, 9.81, 2.98], [1.38, 9.82, 9.85], [2.2, 0.1, 7.61], [4.32, 4.49, 0.03], [5.07, 6.28, 3.19], [0.02, 0.56, 8.55], [9.98, 8.97, 9.3], [8.32, 8.38, 7.67], [6.12, 5.84, 5.42], [5.86, 3.88, 3.89], [9.17, 3.08, 0.39], [9.07, 10.52, 7.25], [2.15, 9.44, 5.37], [0.3, 0.42, 6.24], [2.67, 7.3, 3.4], [9.53, 2.24, 6.94], [1.16, 2.73, 7.32], [7.58, 5.68, 3.33], [2.92, 8.65, 8.67], [4.14, 9.23, 6.82], [9.82, 4.6, 6.98], [5.52, 2.48, 1.6], [4.23, 2.16, 10.16], [2.29, 1.99, 3.2], [5.57, 10.02, 4.78], [5.01, 6.95, 0.52], [7.65, 3.51, 2.19], [10.22, 0.09, 10.78], [4.86, 8.61, 2.57], [4.48, 0.67, 6.29], [7.93, 9.45, 5.41], [6.29, 5.64, 9.7]], "Fe": [[4.71, 6.34, 7.26], [6.91, 1.65, 3.56], [3.89, 3.79, 2.83], [0.71, 0.32, 3.85], [0.9, 5.17, 8.29], [0.65, 6.54, 2.44], [3.47, 1.18, 1.41], [7.74, 7.5, 10.04], [3.41, 2.22, 7.68], [9.92, 10.39, 2.34], [7.15, 3.71, 7.67], [7.53, 6.1, 7.7], [6.66, 7.83, 4.08], [0.97, 8.92, 3.01], [7.82, 9.92, 9.6], [6.74, 3.35, 10.49], [0.96, 7.36, 4.98], [6.23, 9.33, 0.66], [3.22, 5.75, 1.72], [8.62, 9.02, 0.87], [3.16, 10.18, 3.28], [1.31, 5.05, 5.85], [10.75, 8.19, 0.65], [5.2, 3.59, 6.18], [5.43, 0.09, 2.31], [5.95, 0.55, 10.24], [1.03, 7.45, 9.21], [2.48, 3.66, 9.44], [4.54, 1.63, 4.04], [4.9, 4.12, 8.63], [3.3, 6.16, 9.42], [8.92, 4.34, 9.23], [4.21, 0.0, 8.72], [6.3, 8.1, 6.47], [1.52, 4.42, 3.11], [0.04, 2.8, 9.45], [6.0, 5.02, 1.5], [4.27, 7.85, 4.99], [10.18, 5.55, 4.62], [10.44, 6.97, 6.98], [2.03, 1.23, 9.88]], "Hf": [[9.28, 7.81, 3.26], [5.43, 8.29, 9.13], [7.88, 0.89, 1.12], [8.13, 3.91, 5.07], [0.9, 5.21, 0.18], [8.33, 1.59, 9.03], [7.07, 1.26, 6.12], [8.74, 5.71, 0.89], [0.19, 2.79, 4.8], [2.57, 8.07, 0.75], [0.4, 2.1, 1.49]]}}, "density": {"method": "The volume that VASP's r²SCAN gave after the learned potential's quench.", "known_error": "Against 31 measured amorphous metals it was 3% high on average, and its root-mean-square error in a change was 9%.", "g_per_cm3": 9.41}}